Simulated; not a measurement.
{"formula": "CsI", "space_group": "Pm-3m", "property": "sound speeds, the Debye temperature, and rough estimates of the thermal conductivity", "method": {"name": "Christoffel's equation for sound, starting from the crystal as relaxed in SCAN", "program": "VASP 6.6.1", "run_in": "SCAN", "by_quantity": ["Debye temperature, longitudinal speed of sound, transverse speed of sound: SCAN, from the elastic constants"], "in_general": "The elastic constants, from strained cells in the ground state's own method, give the speeds and the Debye temperature. Cahill's model gives the conductivity of a glass, and Slack's formula a rough one for the crystal, with no scattering calculated and the anharmonicity guessed from Poisson's ratio. In our test on 51 measured crystals, with r²SCAN's elastic constants, Slack's was typically off by a factor of 2.6, either way. The ground state's own program gives the stresses. Our own scripts fit the elastic constants to them, and apply the published formulas."}, "structure": {"cell": {"a": 4.589}, "sites": [["Cs", "1a", 0, 0, 0], ["I", "1b", 0.5, 0.5, 0.5]], "relaxed_in": "SCAN", "starting_structure": "a measured one from the Crystallography Open Database"}, "values": {"longitudinal_sound_speed_of_a_polycrystal_in_km/s": 2.29, "shear_sound_speed_of_a_polycrystal_in_km/s": 1.33, "Debye_mean_of_the_sound_speeds_in_km/s": 1.47, "highest_sound_speed_in_any_direction_in_km/s": 2.38, "lowest_sound_speed_in_any_direction_in_km/s": 1.25, "acoustic_impedance_of_a_polycrystal_in_MRayl": 10.2, "Debye_temperature_from_the_elastic_constants_in_K": 120, "least_lattice_thermal_conductivity_at_300_K_by_Cahill's_model_in_W/(m_K)": 0.21, "lattice_thermal_conductivity_at_300_K_by_Slack's_formula_in_W/(m_K)": 2.5}, "notes_on_the_results": {"notes": ["Sound, from the elastic constants by VASP's SCAN: in a polycrystal 2.29 km/s lengthwise and 1.33 in shear, from a bulk modulus of 12.9 GPa, a shear modulus of 7.8 GPa and a density of 4.46 g/cm³. Its acoustic impedance is 10.2 MRayl.", "The three waves' speeds in km/s are 2.38, 1.25 and 1.25 along a. Over all directions they range from 1.25 to 2.38.", "Debye temperature: 120 K, from a mean speed of 1.47 km/s, which is over the single crystal's directions and weights the slowest waves most.", "Cahill's model gives 0.21 W/(m K) at 300 K for the conductivity that its lattice would have as a glass, which is roughly the least that it could have.", "Slack's formula gives 2.5 W/(m K) at 300 K, for 2 atoms in the primitive cell and a Grüneisen parameter of 1.49, which is only guessed from Poisson's ratio, 0.25. No scattering of phonons was calculated."]}, "run_times": {"this_calculation": ["The learned potential PET-OMat, finite-difference Hessian to precondition DFT's relaxation, 2 runs (2 atoms): 1 s each on 4 vCPUs (AMD EPYC).", "VASP, SCAN relaxation in a fixed cell for the elastic constants, 2 runs (2 atoms, 256 k-points, 1 step): 42 to 44 s each on 4 vCPUs (Intel Xeon).", "Together these used 5.9 vCPU-minutes."]}}